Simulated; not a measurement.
{"formula": "Ni2PdCu", "space_group": "P4/mmm", "property": "electric field gradients and quadrupole couplings", "method": {"name": "r²SCAN", "program": "our DFT code", "known_error": "In our tests on 74 crystals, none a known magnet or with a U, 83 quadrupole couplings lay typically 10% from the measured ones, but small ones can be far off, and in four salts with nearly degenerate d orbitals Fe's Mössbauer splittings were mostly 1.6 to 3 times too large."}, "notes": ["The gradients are for atoms at rest. Vzz is the tensor's principal value of largest size. A coupling is the size of eQVzz/h, for the isotope's tabulated quadrupole moment Q (Stone, IAEA, INDC(NDS)-0833, 2021).", "The gradient at Pd is what is left of large parts that cancel. In our repeats of gradients over 0.3 × 10²¹ V/m² that passed our other checks, our DFT code's and VASP's sizes differed by over a quarter at 3 of 36 sites of Pd and 12 of 55 of Pt.", "The gradient at Ni is less sure than the known error says. In our repeats of gradients over 0.3 × 10²¹ V/m² that passed our other checks, our DFT code's and VASP's sizes differed by over a quarter at 17 of 48 sites of Ni and 12 of 44 of Ir, against 4% of all others.", "The gradients are those of the magnetic state, whose order, uneven filling of the orbitals or slight distortion can give a site a gradient or an asymmetry that the structure's symmetry forbids. Where it makes a site's atoms differ, the largest is given. An NQR line leaves out the hyperfine field of that order, which would split it.", "The remaining notes are on the crystal's structure and ground state.", "r²SCAN can give a metal moments that are too large, or that the real one lacks, and can choose the wrong order."], "caution": "Some of these results are doubtful; see the notes after them.", "structure": {"cell": {"a": 3.608, "c": 3.668}, "sites": [["Ni", "2e", 0, 0.5, 0.5], ["Pd", "1a", 0, 0, 0], ["Cu", "1c", 0.5, 0.5, 0]], "relaxed_in": "r²SCAN", "starting_structure": "a calculated one from the Alexandria database"}, "values": {"sites": {"Ni": {"Vzz_1e21_V_per_m2": 1.86, "asymmetry": 0.26, "isotope": "61Ni", "quadrupole_coupling_size_MHz": 7.27, "highest_NQR_line_MHz": 3.67}, "Pd": {"Vzz_1e21_V_per_m2": 1.22, "asymmetry": 0.0, "isotope": "105Pd", "quadrupole_coupling_size_MHz": 19.4, "highest_NQR_line_MHz": 5.83}, "Cu": {"Vzz_1e21_V_per_m2": 1.35, "asymmetry": 0.0, "Vzz_axis": "along c", "isotope": "63Cu", "quadrupole_coupling_size_MHz": 7.16, "highest_NQR_line_MHz": 3.58}}}, "ground_state": {"method": "r²SCAN", "program": "our DFT code", "energy_above_hull_meV_per_atom": 96, "magnetic_order": "ferromagnetic"}, "notes_on_the_results": {"notes": ["By Löwdin's projections, Cu's d orbitals hold 9.75 electrons, and dxy + dx²−y² − (dxz + dyz)/2 − dz² is 0.00, with z along the axis of Vzz. These counts move charge from anions to cations, so they compare only between sites with like neighbours, and to about 0.03 electron. A positive imbalance makes Vzz more positive, but uneven p orbitals, which aren't counted, often outweigh it.", "At Ni and Pd, a coarser mesh of k-points may change the gradient by up to a quarter, or by 0.04 × 10²¹ V/m² where it is small."]}, "run_times": {"this_property": ["Our DFT code, r²SCAN single point with electric field gradients, 2 runs (4 atoms, spin-polarised): 60 s (8,192 k-points) and 2.2 min (20,328 k-points) on 16 vCPUs (Intel Xeon).", "Our DFT code, r²SCAN single point (4 atoms, 4,704 k-points, spin-polarised): 2.2 min on 4 vCPUs (Intel Xeon).", "Together these used 60 vCPU-minutes."]}}